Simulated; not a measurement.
{"formula": "Zr2Ge", "space_group": "P-62m", "property": "shifts of the vibrations at Γ with pressure", "method": {"name": "harmonic modes at Γ, from force constants by perturbation theory in r²SCAN, in cells with 2% less and more volume, with the shape and atoms relaxed", "program": "The DFT code, with our own scripts for the modes and their slopes", "known_error": "In our only test on a metal, Sb, the slope was nearly twice the measured one, while in 14 insulators without moments, half of 62 measured slopes, all under 10 cm⁻¹ per GPa, were met within 0.4."}, "notes": ["A Grüneisen parameter is −d ln ν/d ln V, and a slope is that times the frequency over the bulk modulus, both at zero pressure and 0 K.", "In our tests, two codes' Grüneisen parameters differed by up to 0.15 for lines above 170 cm⁻¹, and mostly by up to 0.4 for those from 90 to 150, and none under 90 was compared. For a line near 90 cm⁻¹ that pressure softens fast, they were −5.9 and −4.4.", "In our tests on 20 non-magnetic metals in r²SCAN, 1.5 times the k-points along each axis changed the highest line's Grüneisen parameter by 3% or less in 18, and by 10 and 14% in the other two.", "The k-points can move a metal's low modes far: in our tests a denser mesh raised one by half in one metal, and made a large imaginary one real in another."], "caution": "Some of these results are doubtful; see the notes after them.", "structure": {"cell": {"a": 7.446, "c": 3.814}, "sites": [["Zr", "3f", 0.4048, 0, 0], ["Zr", "3g", 0.7433, 0, 0.5], ["Ge", "1a", 0, 0, 0], ["Ge", "2d", "1/3", "2/3", 0.5]], "relaxed_in": "r²SCAN", "starting_structure": "a calculated one from the Alexandria database"}, "values": {"highest_mode_slope_cm-1_per_GPa": 2.8, "highest_mode_gruneisen_parameter": 1.27, "least_gruneisen_parameter_of_modes_from_50_cm-1": 0.7, "modes": [{"frequency_cm-1": 104, "symmetry": "E′", "allowed_in": "Raman and infrared", "gruneisen_parameter": 0.7, "slope_cm-1_per_GPa": 0.5, "kinetic_energy_and_motion": "Ge 52%, Zr 48%"}, {"frequency_cm-1": 135, "symmetry": "A2″", "allowed_in": "infrared", "gruneisen_parameter": 1.1, "slope_cm-1_per_GPa": 1.1, "kinetic_energy_and_motion": "Ge 77%, Zr 23%"}, {"frequency_cm-1": 135, "symmetry": "A1″", "allowed_in": "neither Raman nor infrared", "gruneisen_parameter": 1.6, "slope_cm-1_per_GPa": 1.7, "kinetic_energy_and_motion": "Ge 100%; stretches Zr–Ge"}, {"frequency_cm-1": 136, "symmetry": "E′", "allowed_in": "Raman and infrared", "gruneisen_parameter": 1.4, "slope_cm-1_per_GPa": 1.5, "kinetic_energy_and_motion": "Zr 76%, Ge 24%"}, {"frequency_cm-1": 136, "symmetry": "A2′", "allowed_in": "neither Raman nor infrared", "gruneisen_parameter": 1.5, "slope_cm-1_per_GPa": 1.6, "kinetic_energy_and_motion": "Zr 100%"}, {"frequency_cm-1": 157, "symmetry": "A1′", "allowed_in": "Raman", "gruneisen_parameter": 1.1, "slope_cm-1_per_GPa": 1.4, "kinetic_energy_and_motion": "Zr 100%"}, {"frequency_cm-1": 162, "symmetry": "E″", "allowed_in": "Raman", "gruneisen_parameter": 1.8, "slope_cm-1_per_GPa": 2.2, "kinetic_energy_and_motion": "Zr 100%"}, {"frequency_cm-1": 179, "symmetry": "E″", "allowed_in": "Raman", "gruneisen_parameter": 1.01, "slope_cm-1_per_GPa": 1.4, "kinetic_energy_and_motion": "Zr 100%"}, {"frequency_cm-1": 182, "symmetry": "A2″", "allowed_in": "infrared", "gruneisen_parameter": 1.93, "slope_cm-1_per_GPa": 2.8, "kinetic_energy_and_motion": "Zr 75%, Ge 25%"}, {"frequency_cm-1": 184, "symmetry": "A2′", "allowed_in": "neither Raman nor infrared", "gruneisen_parameter": 1.65, "slope_cm-1_per_GPa": 2.4, "kinetic_energy_and_motion": "Zr 100%"}, {"frequency_cm-1": 191, "symmetry": "E′", "allowed_in": "Raman and infrared", "gruneisen_parameter": 1.65, "slope_cm-1_per_GPa": 2.5, "kinetic_energy_and_motion": "Zr 73%, Ge 27%"}, {"frequency_cm-1": 202, "symmetry": "E′", "allowed_in": "Raman and infrared", "gruneisen_parameter": 1.79, "slope_cm-1_per_GPa": 2.9, "kinetic_energy_and_motion": "Ge 74%, Zr 26%; stretches Zr–Ge"}, {"frequency_cm-1": 207, "symmetry": "A1′", "allowed_in": "Raman", "gruneisen_parameter": 1.52, "slope_cm-1_per_GPa": 2.5, "kinetic_energy_and_motion": "Zr 100%"}, {"frequency_cm-1": 222, "symmetry": "E′", "allowed_in": "Raman and infrared", "gruneisen_parameter": 1.63, "slope_cm-1_per_GPa": 2.9, "kinetic_energy_and_motion": "Ge 50%, Zr 50%; stretches Zr–Ge"}, {"frequency_cm-1": 254, "symmetry": "E′", "allowed_in": "Raman and infrared", "gruneisen_parameter": 1.55, "slope_cm-1_per_GPa": 3.1, "kinetic_energy_and_motion": "Zr 56%, Ge 44%; stretches Zr–Ge"}, {"frequency_cm-1": 275, "symmetry": "A2″", "allowed_in": "infrared", "gruneisen_parameter": 1.27, "slope_cm-1_per_GPa": 2.8, "kinetic_energy_and_motion": "Ge 70%, Zr 30%; stretches Zr–Ge"}], "bulk_modulus_GPa": 127, "percent_change_of_axes_for_1_percent_of_volume": {"a": 0.3, "c": 0.41}}, "ground_state": {"method": "r²SCAN", "program": "dft", "energy_above_hull_meV_per_atom": 28, "magnetic_order": "none"}, "notes_on_the_results": {"notes": ["If it's really a metal, free electrons largely hide the infrared lines.", "A separate calculation of its harmonic spectrum, by frozen waves, found no imaginary mode at its own wavevectors.", "The remaining notes are on the crystal's structure and ground state.", "The crystal lies 28 meV per atom above another structure of this formula, one built by analogy with a form of Hf₂Ge, in space group I4/mcm."]}, "run_times": {"this_property": ["r²SCAN relaxation in a fixed cell, 5 runs (9 atoms, 637 k-points): from 9 s (2 steps) to 23 s (3 steps) on 16 vCPUs (Intel Xeon), summing to 85 s.", "r²SCAN DFPT Γ-point phonons with their ground state, 3 runs (9 atoms, 637 k-points): 7.1 to 12 min each on 16 vCPUs, summing to 31 min.", "Together these used 8.7 vCPU-hours."]}}